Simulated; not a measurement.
{"formula": "BaAuIn5", "space_group": "P4/mmm", "property": "electric field gradients and quadrupole couplings", "method": {"name": "r²SCAN", "program": "dft", "known_error": "These runs use's own PAW data, which differ from the ground state's."}, "notes": ["The gradients are for atoms at rest. Vzz is the tensor's principal value of largest size. A coupling is the size of eQVzz/h, for the isotope's tabulated quadrupole moment Q (Stone, IAEA, INDC(NDS)-0833, 2021). A site's number counts its element's sites in the structure's order.", "Spin–orbit coupling is left out, which can move the gradients at and beside Au and In. In our tests it moved some heavy elements' by next to nothing, and Bi's in Bi₂Se₃ by over half.", "At Ba, In1 and In2, a coarser mesh of k-points may change the gradient by up to a quarter, or by 0.04 × 10²¹ V/m² where it is small."], "values": {"sites": {"Ba": {"Vzz_1e21_V_per_m2": 2.91, "asymmetry": 0.0, "isotope": "137Ba", "quadrupole_coupling_size_MHz": 16.6, "highest_NQR_line_MHz": 8.3}, "Au": {"Vzz_1e21_V_per_m2": 0.11, "asymmetry": 0.0, "Vzz_axis": "along c", "isotope": "197Au", "quadrupole_coupling_size_MHz": 1.42, "highest_NQR_line_MHz": 0.711}, "In1": {"Vzz_1e21_V_per_m2": 4.36, "asymmetry": 0.0, "isotope": "115In", "quadrupole_coupling_size_MHz": 81.3, "highest_NQR_line_MHz": 13.6}, "In2": {"Vzz_1e21_V_per_m2": 14.2, "asymmetry": 0.14, "isotope": "115In", "quadrupole_coupling_size_MHz": 266, "highest_NQR_line_MHz": 44.2}}}, "structure": {"cell": {"a": 4.94, "c": 7.887}, "sites": [["Ba", "1a", 0, 0, 0], ["Au", "1b", 0, 0, 0.5], ["In", "1c", 0.5, 0.5, 0], ["In", "4i", 0, 0.5, 0.3045]], "relaxed_in": "r²SCAN", "starting_structure": "a calculated one from the Alexandria database"}, "ground_state": {"method": "r²SCAN", "program": "dft", "energy_above_hull_meV_per_atom": 138, "magnetic_order": "none"}, "notes_on_the_results": {"notes": ["By Löwdin's projections in the DFT code, Au's d orbitals hold 9.58 electrons, and dxy + dx²−y² − (dxz + dyz)/2 − dz² is −0.02, with z along the axis of Vzz. These counts move charge from anions to cations, so they compare only between sites with like neighbours, and to about 0.03 electron. A positive imbalance makes Vzz more positive, but uneven p orbitals, which aren't counted, often outweigh it.", "The gradient at Au is less sure than the known error says. Those of linear gold(I) were 11 to 38% too small, and those of square-planar gold(III) up to 1.9 mm/s off, most of all where the measured one is near zero."]}, "run_times": {"this_property": ["r²SCAN single point with electric field gradients (7 atoms, 2,016 k-points): 38 s on 4 vCPUs (Intel Xeon).", "r²SCAN single point with electric field gradients on a coarser k-mesh as a check (7 atoms, 968 k-points): 16 s on 4 vCPUs (Intel Xeon).", "r²SCAN single point (7 atoms, 490 k-points): 31 s on 4 vCPUs (Intel Xeon).", "Together these used 5.7 vCPU-minutes."]}}